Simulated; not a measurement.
{"formula": "K2MgPd3F12", "space_group": "C2/m", "property": "band gap", "method": {"name": "HSE06, without phonons or spin–orbit coupling", "program": "dft", "known_error": "In our tests HSE06 left no gap in two magnets that are measured to have one of about 1 eV or more."}, "notes": ["The calculation keeps the crystal's symmetry, so it could miss a gap that needs orbitals or charges to order, or atoms to pair.", "Spin–orbit coupling, which is left out, can open a gap in a partly filled 4d or 5d shell.", "The remaining notes are on the crystal's structure and ground state.", "Without a U, r²SCAN can turn an insulating oxide or halide with moments into a metal.", "r²SCAN can give a metal moments that are too large, or that the real one lacks, and can choose the wrong order."], "caution": "The crystal's structure or ground state is in some doubt; see the notes after the results.", "structure": {"cell": {"a": 12.742, "b": 7.479, "c": 7.426, "beta": 121.97}, "sites": [["K", "4i", 0.328, 0, 0.6686], ["Mg", "2a", 0, 0, 0], ["Pd", "2c", 0, 0, 0.5], ["Pd", "4e", 0.25, 0.25, 0], ["F", "4i", 0.0577, 0, 0.3071], ["F", "4i", 0.3244, 0, 0.0578], ["F", "8j", 0.1224, 0.1914, 0.0779], ["F", "8j", 0.137, 0.1891, 0.6667]], "relaxed_in": "r²SCAN", "starting_structure": "a calculated one from the Alexandria database"}, "values": {"band_gap_eV": 0.0}, "ground_state": {"method": "r²SCAN", "program": "dft", "energy_above_hull_meV_per_atom": 73, "band_gap_eV": 0.0, "magnetic_order": "antiferromagnetic", "kind_of_order_is_decided_in_this_method": false}, "notes_on_the_results": {"notes": ["The bands touch, cross or nearly do, so any gap is under 0.05 eV.", "The band edges aren't followed once the gap has closed, so how far the bands overlap or have crossed is unknown.", "The remaining notes are on the crystal's structure and ground state.", "The crystal's relaxation began in space group R-3m with 18 atoms in the primitive cell, and didn't keep that symmetry.", "The magnetic order is undecided, since the lowest states are too close to rank with confidence.", "Against the structure on which the magnetic orders were first compared, the lowest one's relaxation strains the crystal by up to 3.2% and shifts atoms by up to 0.13 Å."]}, "run_times": {"this_property": ["HSE06 single point with band energies, 2 runs (36 atoms, 30 k-points, bands at 8 k-points, spin-polarised): 2.2 min each on 32 vCPUs (Intel Xeon).", "PBEsol+U single point, 6 runs (36 atoms, 4 k-points, spin-polarised): 21 to 55 s each on 4 vCPUs (Intel Xeon), summing to 3.2 min.", "PBEsol+U search for the lowest filling of the orbitals (36 atoms, 4 k-points, spin-polarised, light settings): 3.2 min on 4 vCPUs (Intel Xeon).", "Together these used 2.8 vCPU-hours."]}}